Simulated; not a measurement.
{"formula": "Cs2MnF5", "space_group": "P4/mmm", "property": "electronic permittivity and Born charges", "method": {"name": "HSE06 perturbation theory, with the ions held, on the structure from r²SCAN+U (U = 1.7 eV on Mn), in its magnetic order", "program": "dft", "known_error": "In our tests of HSE06 on 15 magnetic insulators, beside four in which it gave no value or didn't finish, the electronic permittivity was typically 6% from the measured one, and no crystal's mean error was much over 10%, except in two compounds of Eu, whose values were 20 and 51% too high."}, "notes": ["The indices and the reflectance, at normal incidence, hold well below the gap and above the vibrations, and the polarisability is by Clausius and Mossotti's relation. A single permittivity is a mean over directions, and the single index and the reflectance follow from the mean electronic permittivity. The principal indices are listed lowest first, and the birefringence is their spread.", "Tensors have x along a and y in the plane of a and b, and a Born tensor is that of the atom at its site's listed position, with a row for each direction of the field. An element's sites are numbered in the structure's order.", "The structure's stability wasn't tested in HSE06.", "The remaining notes are on the crystal's structure and ground state.", "In our tests on five chlorides and bromides, the gap in r²SCAN with a U was up to 1.5 eV too narrow. We have tested no fluoride, whose gap may be several eV too narrow.", "r²SCAN+U can choose the wrong magnetic order, or give one to a crystal that really has none."], "structure": {"cell": {"a": 6.382, "c": 4.268}, "sites": [["Cs", "2e", 0, 0.5, 0.5], ["Mn", "1a", 0, 0, 0], ["F", "1b", 0, 0, 0.5], ["F", "4j", 0.2068, 0.2068, 0]], "relaxed_in": "r²SCAN+U (U = 1.7 eV on Mn)", "starting_structure": "a calculated one from the Materials Project"}, "values": {"electronic_permittivity": 2.09, "refractive_index": 1.45, "principal_refractive_indices": [1.443, 1.443, 1.455], "birefringence": 0.012, "reflectance_below_the_gap": 0.033, "electronic_polarisability_Å3_per_formula_unit": 11.1, "electronic_permittivity_tensor": [[2.08, 0, 0], [0, 2.08, 0], [0, 0, 2.12]], "born_charges_e": [{"site": "Cs", "mean": 1.31, "tensor": [[0.85, 0, 0], [0, 1.69, 0], [0, 0, 1.4]]}, {"site": "Mn", "mean": 2.9, "tensor": [[2.89, 0, 0], [0, 2.89, 0], [0, 0, 2.91]]}, {"site": "F1", "mean": -1.23, "tensor": [[-0.87, 0, 0], [0, -0.87, 0], [0, 0, -1.96]]}, {"site": "F2", "mean": -1.07, "tensor": [[-1.14, -0.28, 0], [-0.28, -1.14, 0], [0, 0, -0.94]]}]}, "ground_state": {"method": "r²SCAN+U", "program": "dft", "energy_above_hull_meV_per_atom": 0, "magnetic_order": "antiferromagnetic"}, "notes_on_the_results": {"notes": ["The remaining notes are on the crystal's structure and ground state.", "An estimate puts this formula's other structure higher. It rests on a stored DFT result in the DFT code's r²SCAN+U+rVV10, shifted by a fit to the scale of the DFT code's r²SCAN+U. Only the shift depends on a structure that a learned potential relaxed."]}, "run_times": {"this_property": ["HSE06 single point (16 atoms, 16 k-points, spin-polarised): 83 s on 16 vCPUs (AMD EPYC).", "HSE06 DFPT permittivity and Born charges with their ground state (16 atoms, 16 k-points, further k-points of its own for the field's response, spin-polarised): 96 s on 32 vCPUs (AMD EPYC).", "Together these used 73 vCPU-minutes."]}}